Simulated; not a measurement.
{"formula": "C5H3NO3S", "space_group": "Pna2_1", "property": "Bader charges", "method": {"name": "r²SCAN+rVV10, with Bader's analysis of the density", "program": "our DFT code", "known_error": "In our tests on over 100 crystals, our DFT code's and VASP's mean charges of an element differed by 0.01 e in the median, and by about 0.3 e at most, in perchlorates, where our DFT code's match a calculation with all the electrons."}, "notes": ["Sites are numbered by element in the order of the structure's list, and are given only where an element's atoms differ by 0.05 e or more.", "A Bader charge is not an oxidation state: in a salt it's usually smaller, and in an alloy it also counts how the atoms share the space.", "Our own script averages the atoms' charges, and gives any maximum of the density on a bond between two like atoms of a non-metal or metalloid to those atoms.", "The remaining notes are on the crystal's structure and ground state.", "In a crystal of molecules, the gap in r²SCAN+rVV10 was typically 35 to 45% narrower than by G₀W₀ in our tests."], "values": {"mean_charges_e": {"C": 0.19, "H": 0.15, "O": -0.72, "N": 0.33, "S": 0.43}, "charges_of_unlike_sites_e": {"C1": 1.03, "C2": -0.24, "C3": 0.1, "C4": 0.01, "C5": 0.04, "O1": -1.18, "O2": -0.48, "O3": -0.49}, "mean_basin_volumes_Å3": {"C": 9.8, "H": 5.5, "O": 16.5, "N": 7.3, "S": 23.6}}, "structure": {"cell": {"a": 11.252, "b": 13.846, "c": 3.758}, "sites": [["C", "4a", 0.0349, 0.114, 0], ["C", "4a", 0.096, 0.2038, 0.08], ["C", "4a", 0.1591, 0.3698, 0.1177], ["C", "4a", 0.2044, 0.2133, 0.2512], ["C", "4a", 0.2415, 0.3095, 0.274], ["H", "4a", 0.0725, 0.0488, 0.1252], ["H", "4a", 0.1779, 0.8353, 0.8986], ["H", "4a", 0.2541, 0.152, 0.3513], ["O", "4a", 0.0518, 0.8903, 0.3046], ["O", "4a", 0.0983, 0.515, 0.8991], ["O", "4a", 0.2532, 0.511, 0.2449], ["N", "4a", 0.1706, 0.472, 0.0862], ["S", "4a", 0.0371, 0.3126, 0.946]], "relaxed_in": "r²SCAN+rVV10", "starting_structure": "a measured one from the Crystallography Open Database"}, "ground_state": {"method": "r²SCAN+rVV10", "program": "our DFT code", "energy_above_hull_meV_per_atom": 523, "magnetic_order": "none"}, "run_times": {"this_property": ["Our DFT code, r²SCAN+rVV10 single point with Bader charges (52 atoms, 84 k-points): 49 s on 16 vCPUs (Intel Xeon)."]}}